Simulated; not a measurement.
{"formula": "ZnAl2S4", "space_group": "Fd-3m", "property": "point defect", "of": {"defect": "Eu on Zn's site"}, "method": {"name": "r²SCAN supercell at one k-point, searched from several starting structures in PBEsol, corrected for its size, and set against HSE06's band edges", "program": "VASP 6.6.1, with our DFT code for the band edges and the permittivity, and pydefect 0.10.1 for the correction", "known_error": "Levels of a 4f shell weren't checked against measurement, but in r²SCAN Eu's lay 1.1 and 2.9 eV nearer the valence band, in two crystals, than an empirical model of spectra puts them; formation energies were 0.5 eV off for Schottky and Frenkel pairs, nearly all in halides, and a like calculation of neutral oxygen vacancies was 0.8 eV off."}, "notes": ["Each charge's spin was set by Hund's rule. Only the nearest neighbours are listed, so longer bonds may be left out. HSE06 often makes so wide a gap too narrow, by a few tenths of an eV or, in the widest, by over 2 eV, so levels may lie further from one edge or both than is given, and one just inside the true gap may be missed. The edges' error also passes into the formation energies of charged states, and of those with a shallow or localised carrier.", "The remaining notes are on the crystal's structure and ground state.", "The gap in r²SCAN is typically 20 to 30% too narrow, by our tests."], "values": {"host_band_gap_eV": 3.43, "stable_charges": [1, 0], "transition_levels": [{"charges": "+1/0", "above_valence_band_eV": 1.21, "below_conduction_band_eV": 2.22}], "formation_energy_with_fermi_level_at_valence_band_top_eV": {"+1": 1.22, "0": 2.43}, "formation_energy_with_fermi_level_in_mid_gap_eV": 2.43, "growth_for_these_energies": {"favours_the_defect": "most", "chemical_potentials_from_elements_at_0_K_eV": {"Eu": -3.2, "Zn": 0.0}, "in_equilibrium_with": ["solid EuAl₂S₄ from the Materials Project"]}, "unpaired_electrons": {"+1": 6, "0": 7}, "capture_of_a_carrier": {"charge_before": 1, "captures": "electron", "zero_phonon_line_eV": 2.22, "relaxation_energy_eV": 0.28, "mean_phonon_energy_meV": null, "huang_rhys_factor": null, "classical_barrier_to_nonradiative_capture_eV": null, "emission_peak_if_radiative_eV": 1.94, "emission_width_at_300_K_eV": null}}, "structure": {"origin_choice": 2, "cell": {"a": 10.017}, "sites": [["Zn", "8a", 0.125, 0.125, 0.125], ["Al", "16d", 0.5, 0.5, 0.5], ["S", "32e", 0.2593, 0.2593, 0.2593]], "relaxed_in": "r²SCAN", "starting_structure": "a measured one from the Crystallography Open Database"}, "ground_state": {"method": "r²SCAN", "program": "our DFT code", "energy_above_hull_meV_per_atom": 0, "magnetic_order": "none"}, "notes_on_the_results": {"notes": ["Charges from +3 to −1 were calculated, in a supercell of 56 atoms whose images lie 10.0 Å apart. There, at one mean-value k-point, away from Γ, VASP relaxed a range of defect structures with PBEsol, and then, with r²SCAN, the best at each charge that the defect held. A relaxation stops, often at its first step in the second functional, once it is predicted to gain under 4 meV more in the first or 8 meV in the second, and that gain is counted. One that runs out of steps may have up to 50 meV left. The size correction (after Kumagai and Oba) uses a static permittivity of 10.6.", "Aligned by the mean electrostatic potential, HSE06's valence-band top lies 0.43 eV below r²SCAN's, and its conduction-band bottom 0.08 eV above r²SCAN's, whose gap is 2.92 eV with the supercell's settings. Unless it is said below, a deep level stays put while those edges move, so its depth changes by that edge's shift.", "At a charge of +1, with six unpaired electrons and 94% of the atoms' spin on one Eu, it has 6 S at 2.56 to 2.91 Å and 1 Zn at 3.08 Å, where Zn had 4 S at 2.33 Å (of which 1 S is now 3.69 Å away), and lies 1.5 Å off the site. At a charge of 0, with seven unpaired electrons and 98% of the atoms' spin on one Eu, it has 4 S at 2.60 to 2.63 Å, where Zn had 4 S at 2.33 Å.", "At a charge of +1 the defect can capture an electron from the conduction-band bottom, which frees 2.22 eV. The atoms then move, and give 0.28 eV to phonons, so the emission peaks at 1.94 eV. Of that relaxation, 0.12 eV is the correction for the cell's size, mostly for the ions' polarisation beyond it. The motion and its forces are only those within the cell. By the forces that set off that motion, the phonons' mean energy is 30 meV. That makes the band 0.22 eV wide at half its height in the cold, and 0.30 eV at 300 K. The classical barrier to capture and the Huang–Rhys factor are too sensitive to the small forces that were left on the initial structure to be given. The atoms can also come to rest in another structure, as the check of that charge shows, and the energy that they give to phonons includes the further fall from there. Any error in HSE06's gap passes into these energies. One pair of parabolas doesn't describe a move with two such ends, so the phonons' energy, the Huang–Rhys factor, the width and the barrier can't be trusted. This isn't the light of a transition within Eu's own d or f shells, which wasn't calculated. In our tests in GaN, this method's emission peaks were 0.15 to 0.9 eV too low.", "Where Eu has a partly filled d or f shell, its levels are less sure, since r²SCAN misplaces such a shell. Spin–orbit coupling is left out, though it is strong in the f shell of Eu. As a check on the capture, its final charge was relaxed in r²SCAN from the initial charge's structure. It ended in another structure, 0.09 eV above the state that is counted."]}, "run_times": {"this_property": ["Our DFT code, r²SCAN single point (14 atoms, 4×4×4 k-mesh): 5 s on 4 vCPUs (Intel Xeon).", "Our DFT code, HSE06 single point with band energies (14 atoms, 4×4×4 k-mesh, bands at 1 k-point): 45 s on 16 vCPUs (Intel Xeon).", "Our DFT code, r²SCAN single point with band energies (14 atoms, 4×4×4 k-mesh, bands at 4 k-points): 5 s on 4 vCPUs (Intel Xeon).", "Our DFT code, r²SCAN DFPT Γ-point phonons, permittivity and Born charges with their ground state (14 atoms, 4×4×4 k-mesh, further k-points of its own for the field's response): 23 s on 16 vCPUs (Intel Xeon).", "pydefect, finite-size charge corrections, 20 runs: 2 to 3 s each on 4 vCPUs, summing to 51 s.", "Its runs, timed or not, include those on the perfect crystal, and any on an element, but not those behind its hull of competing phases."]}}